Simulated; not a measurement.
{"formula": "Li6O(PO4)Br", "space_group": "F-43m", "property": "lattice thermal conductivity", "of": {"temperature_K": 600}, "method": {"name": "the phonons' Boltzmann equation with three-phonon, four-phonon and isotope scattering, and wave-like tunnelling between branches, on forces from r²SCAN", "program": "The DFT code, phono3py 4.13 and FourPhonon 1.3, with our own scripts for the force constants", "known_error": "In our tests near 300 K, some in PBEsol, crystals that were too anharmonic for this method or had imaginary modes came out at 0.3 to 4 times the measured value."}, "notes": ["The crystal is taken as perfectly ordered, and any mixing of its elements on one kind of site, as in a solid solution, would usually lower the conductivity, and greatly if their masses differ widely.", "Wavevectors q are in the reciprocal axes of the conventional cell.", "The remaining notes are on the crystal's structure and ground state.", "The gap in r²SCAN is typically 20 to 30% too narrow, by our tests."], "caution": "Some of these results are doubtful; see the notes after them.", "structure": {"cell": {"a": 8.271}, "sites": [["Li", "24f", 0.2329, 0, 0], ["P", "4c", 0.25, 0.25, 0.25], ["O", "4a", 0, 0, 0], ["O", "16e", 0.3579, 0.3579, 0.3579], ["Br", "4d", 0.75, 0.75, 0.75]], "relaxed_in": "r²SCAN", "starting_structure": "a calculated one from the Materials Project"}, "values": {"conductivity_W_per_m_K": null}, "ground_state": {"method": "r²SCAN", "program": "dft", "energy_above_hull_meV_per_atom": 0, "magnetic_order": "none"}, "notes_on_the_results": {"notes": ["The conductivity isn't settled, since the calculation gives its phonons a mean width of 22.3% of their frequencies, counting none as over 100%, which is too wide for the method, whose limit is 8%. That width may be the method's error, since the crystal has stiff bonds, with phonons up to 1085 cm⁻¹, and where such bonds swing, as in a molecular ion, this method can overstate four-phonon scattering. Without four-phonon scattering, whose calculated rates are unsure once they are so high, the mean width would be 4.5%. The fitted force constants give no imaginary phonon.", "The solution itself came to 1.33 W/(m K), as a mean over directions. That and the figures below may be far off, and count as no values. In our tests, crystals that were too anharmonic mostly came out at 0.4 to 0.9 times their measured conductivities, but CuI at 4 times. The force constants were fitted to the forces in 60 randomly displaced supercells, with Born charges found by perturbation theory with r²SCAN.", "The heat capacity is 3.42 MJ/(m³ K). In displacements as large as classical thermal motion's, the cubic forces are 23% of the harmonic ones. The strongest bonds set that figure, which says little of a loosely held atom. Over all the modes, most of which carry little heat, the phonons' widths are on average 22.3% of their frequencies, and would be 4.5% without four-phonon scattering. Four-phonon collisions make 43% of the scattering of those that carry the heat.", "Half of the heat is carried by phonons below 55 cm⁻¹, and nine tenths below 406, in a spectrum that reaches 1085 and whose widest gap runs from 655 to 931. Half is carried by free paths of over 7.3 nm, in modes that hold 0.21% of the heat capacity. Half is carried by phonons that are faster than 3.4 km/s, and half by those that live longer than 2.2 ps. These medians follow whichever modes still carry the heat, so more scattering can raise them.", "By frequency, in steps of 50 cm⁻¹ from zero, the shares of the heat are 23, 48, 4, 6, 4, 1, 1, 4, 3 and 2%, with 5% above 500. By branch, counted from the lowest at each wavevector, the first 6 carry 16, 19, 35, 0, 1 and 2%, and the other 33 together 27%.", "These are the 8 modes with the largest shares of the heat on this mesh of 729 wavevectors, each with its number of equivalent wavevectors, its frequency, speed and lifetime, and their joint share: branch 3 at q = (2/9, 0, 0), ×6, 56 cm⁻¹, 5.8 km/s, 6.7 ps, 16.2%; branch 3 at q = (1/9, 1/9, 1/9), ×8, 50 cm⁻¹, 6.0 km/s, 4.1 ps, 15.0%; branch 2 at q = (1/9, 1/9, 1/9), ×8, 27 cm⁻¹, 3.4 km/s, 4.9 ps, 5.8%; branch 1 at q = (1/9, 1/9, 1/9), ×8, 27 cm⁻¹, 3.4 km/s, 4.9 ps, 5.8%; branch 2 at q = (1/3, 1/9, 1/9), ×24, 54 cm⁻¹, 3.3 km/s, 1.7 ps, 3.9%; branch 1 at q = (2/9, 2/9, 0), ×12, 44 cm⁻¹, 3.3 km/s, 2.9 ps, 3.6%; branch 1 at q = (2/9, 0, 0), ×6, 32 cm⁻¹, 3.4 km/s, 2.9 ps, 2.5%; branch 2 at q = (2/9, 0, 0), ×6, 32 cm⁻¹, 3.4 km/s, 2.9 ps, 2.5%. The modes nearest Γ also stand for the longer waves that the mesh misses, so their shares, and those of the lowest frequencies, depend on the mesh. The four-phonon rates are sampled at random, so the lifetime and share of a mode that is scattered mostly that way can be far off.", "It would be 74% higher without four-phonon scattering, the same with one isotope of each element, and the same by relaxation times. Tunnelling between modes gives 57% of it, or 0.77 W/(m K), which is left out of the shares of the heat above. Our own correction for the longest sound waves, which phono3py's mesh samples poorly, gives 9% of the conductivity. In grains of 100 nm, whose walls scatter every phonon, it is 1.26 W/(m K), or 95% as much. That includes 0.77 W/(m K) of tunnelling, which was calculated again with the walls' scattering added to the modes' widths. Of the heat in those grains, tunnelling aside, half is carried below 55 cm⁻¹ and nine tenths below 430, and the lowest three branches carry 66%. Tunnelling isn't calculated again for the mean values without four-phonon scattering and with one isotope of each element, but is held at 0.77 W/(m K).", "By the fitted force constants, the lowest optical mode at Γ is 89 cm⁻¹, with 94% of its kinetic energy on Li; and the lowest mode of the waves that double the cell, at X, is 82 cm⁻¹, moving the atoms mostly across the wavevector, with 92% of its kinetic energy on Br. A mode can be low because its atoms are heavy, so these shares needn't show which atom is held most loosely.", "At 600 K its phonons are strongly damped. Heat then also shifts their frequencies, which is left out, and can change the value by a third or more. The widths and the four-phonon share may be too high, and the conductivity too low, since the crystal has stiff bonds, with phonons up to 1085 cm⁻¹, and where such bonds swing, as in a molecular ion, this method can overstate four-phonon scattering.", "A separate calculation of its harmonic spectrum, by frozen waves, found no imaginary mode at its own wavevectors."]}, "run_times": {"this_property": ["Drawing of randomly displaced supercells: 1 s on 4 vCPUs (Intel Xeon).", "r²SCAN single point, 22 runs: from 9 s (39 atoms, 9 k-points) to 17 s (52 atoms, 9 k-points) on 4 vCPUs (AMD EPYC), summing to 4.7 min.", "r²SCAN single point, 42 runs: from 6 s (39 atoms, 18 k-points) to 15 s (65 atoms, 9 k-points) on 16 vCPUs (AMD EPYC), summing to 5.5 min.", "r²SCAN DFPT permittivity and Born charges with their ground state (13 atoms, 4×4×4 k-mesh, further k-points of its own for the field's response): 11 s on 4 vCPUs (AMD EPYC).", "phono3py and FourPhonon, phonon Boltzmann transport with three-phonon scattering and randomly sampled four-phonon processes, after a fit of force constants to given forces (13 atoms, 729 three-phonon q-points): 2.5 min on 16 vCPUs (AMD EPYC).", "Together these used 2.5 vCPU-hours."]}}